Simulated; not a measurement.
{"title": "Selective deposition: binding and first reactions of Hf(NMe₂)₄ [tetrakis(dimethylamido)hafnium] on Ge(100)-(2×1), with one H on each dimer atom", "notation": "A star marks what is bound to the surface. NMe₂ is dimethylamido.", "series": [{"series": "Selective deposition: Hf(NMe₂)₄ [tetrakis(dimethylamido)hafnium] on each surface", "what_changes": "the surface"}, {"series": "Selective deposition: each precursor on Ge(100)-(2×1), with one H on each dimer atom", "what_changes": "the precursor"}], "method": {"slab": "The slab was cut from the bulk crystal, with 7 atomic layers and an H-capped back. The lowest 2 layers and their H are held. For this record DFT relaxed all but the 32 held atoms of the slab's 80 (Ge₅₆H₂₄), in a periodic cell of 11.31 by 11.31 Å at 90° (1.28 nm²) that is 32.5 Å high.", "dft": "Plane-wave PAW DFT, with a cutoff of 510 eV (around which the plane waves fade out), a 2×2 mesh of k-points shifted from Γ by 0.5 and 0.5 of a step, Gaussian smearing of 0.01 eV and a dipole correction. Each gas is one molecule in a box, at the same cutoff. Structures were converged on r²SCAN+rVV10's own forces, to 0.03 eV/Å unless a doubt says otherwise, by our optimiser, in which a learned potential only chooses the next point. Each energy is then a single point with a search for lower electronic states, magnetic ones included. The values in HSE06-D3(BJ), optB88-vdW, rev-vdW-DF2 and ωB97M-V are such single points on r²SCAN+rVV10's structures, and not those methods' own minima or saddles.", "search_for_poses": "Poses of the whole molecule were proposed by the learned potential PET-MAD-S 1.6.0 and another learned potential, from 240 starts and by brief heating. DFT relaxed 5 of the lowest. The bound state is the lowest that stayed whole, of those and of the reactions' own starts, and a lower one may exist.", "search_for_reactions": "The sorts of reaction were chosen by rule, from the molecule's groups and the face's sites. Each was searched with the potential PET-MAD (PET-MAD-S 1.6, learned from r²SCAN without spin), with D3(BJ) added, from many docked starts at a few sites of each kind and from the lowest poses, by climbing from half-made bonds and by driving them. A second search with a learned potential proposed further paths. DFT followed the likeliest paths of the likeliest sorts, going by their tops and by how firmly their products are held. A product is its own path's, and a lower one may lie at another site. A saddle has a negative curvature in DFT, and was followed down on both sides. No barrier was searched for between the gas, the bound state and a path's own start. A lower path, or another reaction altogether, may exist.", "warnings": "The optimiser's points go through the program's interface for dynamics, which can warn of a trajectory's energy whenever the search jumps to an unrelated structure. A real change of electronic state at a given structure shows against its single point, and is then listed as a doubt.", "states": "All of these are r²SCAN+rVV10's, unless a key names another method. An atom's number is its place in the cell, and a bonded neighbour is any atom within about 1.3 times the sum of the covalent radii, which at a saddle can be a mere contact. Energies count from the surface before the step, with any arriving gas far away. An imaginary wavenumber is from DFT's curvature along a direction that the optimiser's model gave, so its size is a lower limit. Bader's charges are left out where their basins were doubtful, and on a slab with covalent bonds between like atoms, where their signs can mislead. Löwdin's are on another scale, and are too positive by the electrons that their orbitals miss, as their mean shows. A slab's gap and edges are those of the whole thin slab at its k-points, surface states and underside included, so they aren't the material's own. Those points omit Γ, so they can overstate even the slab's gap, and serve only to compare states. Where a molecule has no bound empty level, its LUMO is a state of its box. The dipole is the whole cell's, and is positive where its positive end is on top. Lists of vibrations hold the other atoms still, and so can give a smaller imaginary one. Positions are those of the molecule and the atoms that hold it, with the vacuum along +z."}, "known_errors": ["This method's transition states missed our check against measurements: r²SCAN+rVV10 put 18 of 19, mostly of small molecules on silicon and metals, lower against the gas than experiments do, and was off by 0.38 eV on average (76% of their mean size, or 3.7 decades in a rate at 250 °C), and rev-vdW-DF2 by 0.30 eV (59%). A second check judged r²SCAN+rVV10's mean errors by pass marks that we fixed beforehand. Its measurements are mostly of small molecules, and its desorptions mostly of weakly bound ones, near 200 K. The 55 free-energy barriers to desorption from metals were 22% off, mostly too high, which passes, but is no better than guessing one value for all (rev-vdW-DF2 was 30% off, mostly too low, and misses). Without Au and Ag r²SCAN+rVV10's error is 32%, which would miss. The 31 on bare oxides and graphite were 18% off, which passes (rev-vdW-DF2 was 29% off, and misses). The 20 prefactors of desorption were 1.5 decades off, mostly too high, which only just passes, but is no better than guessing one value for all. The 16 free-energy barriers to a first reaction on metals were 26% off, mostly too low, which misses (rev-vdW-DF2 was 26% off, mostly too low, and misses). The 14 free-energy barriers to a layer's decomposition on metals were 51% off, mostly too high, which misses, and is no better than guessing one value for all (rev-vdW-DF2 was 50% off, and misses). The worst was four times too high, in a perfect layer that left its fragments no free site, and 3 more layers gave no value. The 10 chances that a precursor reacts at a collision were 4.2 decades off, too high in 8, which misses, and is no better than guessing one value for all (rev-vdW-DF2 was 4.0 decades off, too high in 8, and misses). About half of those references are our estimates from the dose that saturates a face, whereas the calculation is for its best site. The 12 chances that H₂ or CH₄ reacts at a collision with a metal were 1.6 decades off, too high in 12, which passes (rev-vdW-DF2 was 1.0 decades off, too high in 10, and passes). The 43 full layers' densities were 27% off, which misses. On metals the outcome was right for 42 of 43 molecules that react on heating, and 18 of 27 that leave whole, which misses. Another 5 of its slowest cases hadn't ended. No rate was checked for a precursor of Mo, Ru or Hf, on a native oxide, or for any precursor on a layer.", "In r²SCAN+rVV10, 39 bound states moved by 0.02 eV on average (1% of the binding), and by 0.2 eV at most. The tops of 34 fastest reactions moved by 0.11 eV (11% of the barrier): four were lower by 0.1 to 0.5 eV, and three were higher, the worst by 0.8 and 1.2 eV. Once a slower reaction's top fell by 0.5 eV, which made it the fastest. Both searches share their potentials and their rules for sites, so they can miss the same path.", "Outside the rates, energies are electronic ones, extrapolated to no smearing, with no zero-point, thermal or entropy terms and no spin–orbit coupling. They hold for this slab and coverage, and the slab's size wasn't varied for this case.", "The face is one ideal slab, without steps, defects or impurities other than any that its description names, and it carries one such molecule in each cell.", "These are calculated steps on ideal slabs, and no forecast of whether or where a film grows, even where the methods agree. A rule that we built on such steps called 22 of 50 published cases of selective deposition rightly (44%), where always saying “no selectivity” gets 25.", "Our H-terminated Ge(100) is taken to keep all its H, but a dimer's loss of H₂ costs only 1.3 eV on average in r²SCAN+rVV10. So a hot face has some bare dimers, whose reactions are left out, and can outweigh those that are given."], "binding": {"value": {"quantity": "adsorption energy, which is negative where it binds. With its sign turned it's the barrier to desorption, if none lies in the way of adsorption", "eV": {"r²SCAN+rVV10": -0.7, "HSE06-D3(BJ)": -0.85, "optB88-vdW": -0.85, "rev-vdW-DF2": -0.6, "ωB97M-V": -0.81}, "agreement": "The slab's 5 methods with dispersion agree on the sign, and span 0.25 eV, or 36% of r²SCAN+rVV10's value."}, "relaxed_poses_above_the_lowest_in_r²SCAN+rVV10_eV": "0.00, 0.01, 0.01, 0.02, 0.07. These are the relaxations' own energies, before any search for a lower magnetic state.", "held_by": "no bond or hydrogen bond, going by distances", "shortest_distances_Å": {"its Hf to the face's H": 3.11}, "states": {"the surface alone": {"bonded_neighbours_Å": {"H78": "Ge54 1.54"}, "loewdin_charges_e": {"H78": -0.02, "mean of all atoms": 0.03}, "gap_eV": {"r²SCAN+rVV10": 1.39, "HSE06-D3(BJ)": 1.79}, "band_edges_from_the_vacuum_eV": {"r²SCAN+rVV10": {"highest_filled": -4.93, "lowest_empty": -3.54}, "HSE06-D3(BJ)": {"highest_filled": -5.11, "lowest_empty": -3.32}}, "dipole_e_Å": -0.01}, "the free molecule": {"bonded_neighbours_Å": {"Hf81": "N110 2.03, N83 2.03, N92 2.03, N101 2.04", "N101": "C100 1.45, C102 1.45, Hf81 2.04"}, "loewdin_charges_e": {"Hf81": 1.31, "N101": -0.44, "mean of all atoms": 0.04}, "homo_lumo_gap_eV": {"r²SCAN+rVV10": 4.44, "HSE06-D3(BJ)": 4.79}}, "the bound molecule": {"bonded_neighbours_Å": {"H78": "Ge54 1.54", "Hf81": "N83 2.03, N110 2.03, N101 2.04, N92 2.04", "N101": "C100 1.44, C102 1.45, Hf81 2.04"}, "loewdin_charges_e": {"H78": -0.03, "Hf81": 1.3, "N101": -0.41, "mean of all atoms": 0.03}, "gap_eV": {"r²SCAN+rVV10": 1.39, "HSE06-D3(BJ)": 1.79}, "dipole_e_Å": 0.16}}, "vibrations": {"method": "r²SCAN+rVV10, harmonic, with imaginary wavenumbers written as negative", "moving_atoms": "C8H24HfN4", "zero_point_energy_less_the_reactants_eV": 0.02, "wavenumbers_per_cm": [3077, 3076, 3071, 3060, 3054, 3022, 3021, 3005, 2971, 2967, 2964, 2960, 2960, 2957, 2950, 2945, 2934, 2928, 2927, 2921, 2918, 2911, 2894, 2890, 1512, 1507, 1505, 1504, 1493, 1487, 1482, 1481, 1476, 1474, 1465, 1464, 1461, 1457, 1454, 1452, 1451, 1449, 1448, 1446, 1430, 1425, 1425, 1423, 1280, 1278, 1275, 1274, 1181, 1175, 1173, 1171, 1152, 1151, 1147, 1143, 1101, 1100, 1096, 1094, 1082, 1079, 1078, 1077, 987, 969, 963, 958, 532, 530, 527, 525, 318, 309, 308, 304, 290, 286, 283, 277, 275, 271, 244, 241, 237, 223, 199, 195, 186, 163, 147, 142, 115, 110, 99, 88, 83, 76, 67, 56, 50, 37, 29, 23, 16, 13, 8]}, "positions_Å": "Ge54 2.28 9.01 15.27; H78 2.59 8.63 16.73; Hf81 2.24 7.82 19.71; C82 -0.52 8.50 18.75; N83 0.33 8.49 19.92; C84 -0.39 8.89 21.11; H85 -1.37 7.80 18.84; H86 -0.94 9.50 18.56; H87 0.04 8.21 17.85; H88 -0.79 9.91 21.02; H89 0.27 8.86 21.98; H90 -1.24 8.22 21.31; C91 3.06 5.71 17.48; N92 2.26 6.10 18.61; C93 1.41 5.02 19.07; H94 2.43 5.40 16.62; H95 3.69 6.53 17.14; H96 3.71 4.85 17.71; H97 0.77 5.35 19.90; H98 2.00 4.16 19.43; H99 0.75 4.65 18.27; C100 3.03 10.69 18.56; N101 3.34 9.33 18.91; C102 4.71 8.97 18.60; H103 2.00 10.93 18.84; H104 3.12 10.86 17.47; H105 3.70 11.41 19.05; H106 4.93 7.95 18.93; H107 4.91 9.01 17.51; H108 5.43 9.64 19.09; C109 3.45 8.53 22.42; N110 2.95 7.46 21.58; C111 3.06 6.18 22.24; H112 3.38 9.49 21.90; H113 2.88 8.62 23.36; H114 4.51 8.38 22.69; H115 2.69 5.38 21.60; H116 4.11 5.95 22.50; H117 2.49 6.15 23.18"}, "reactions": [{"sort": "exchange of its NMe₂ with the face's Ge–H", "equation": "Ge–H* + Hf(NMe₂)₄ → Ge–Hf(NMe₂)₃* + HNMe₂", "reacting_bonds": {"where_the_path's_search_began": "at a GeH bonded to three Ge, with that group's own hydrogen", "bonds_to_form": ["H73–N110", "Hf81–Ge49"], "bonds_to_break": ["Ge49–H73"], "bonds_free_to_break_or_stay": ["Hf81–N110"]}, "outcome": "One saddle was found on the path.", "values": [{"quantity": "barrier, from the bound molecule to the highest saddle", "eV": {"r²SCAN+rVV10": 0.28, "HSE06-D3(BJ)": 0.32, "optB88-vdW": 0.25, "rev-vdW-DF2": 0.21, "ωB97M-V": 0.54}, "agreement": "The slab's 5 methods with dispersion span 0.33 eV, or 118% of r²SCAN+rVV10's value."}, {"quantity": "energy of the highest saddle, from the reactants apart", "eV": {"r²SCAN+rVV10": -0.42, "HSE06-D3(BJ)": -0.52, "optB88-vdW": -0.6, "rev-vdW-DF2": -0.39, "ωB97M-V": -0.27}, "agreement": "The slab's 5 methods with dispersion agree on the sign, and span 0.33 eV, or 79% of r²SCAN+rVV10's value."}, {"quantity": "reaction energy with all the products on the surface, from the reactants apart"}, {"quantity": "reaction energy with the by-product in the gas, from the reactants apart", "eV": {"r²SCAN+rVV10": -0.49, "HSE06-D3(BJ)": -0.75, "optB88-vdW": -0.6, "rev-vdW-DF2": -0.45, "ωB97M-V": -0.55}, "agreement": "The slab's 5 methods with dispersion agree on the sign, and span 0.30 eV, or 61% of r²SCAN+rVV10's value."}, {"quantity": "desorption energy of the by-product, which includes the surface's relaxation afterwards, with no barrier searched for"}], "notes": ["Where two minima follow each other on the path, the saddle between them wasn't located. They can differ in conformation or in bonding."], "states": [{"state": "the path's start", "is": "a minimum", "energy_eV": -0.64, "lengths_Å": {"H73–N110": 2.35, "Hf81–Ge49": 4.62, "Ge49–H73": 1.54, "Hf81–N110": 2.05}, "bonded_neighbours_Å": {"Ge49": "H73 1.54, Ge42 2.45, Ge41 2.45, Ge52 2.49", "H73": "Ge49 1.54", "Hf81": "N101 2.03, N83 2.03, N92 2.04, N110 2.05", "N110": "C109 1.44, C111 1.45, Hf81 2.05"}, "loewdin_charges_e": {"Ge49": 0.07, "H73": -0.02, "Hf81": 1.31, "N110": -0.43, "mean of all atoms": 0.03}, "gap_eV": {"r²SCAN+rVV10": 1.39, "HSE06-D3(BJ)": 1.79}, "dipole_e_Å": 0.15}, {"state": "the saddle", "is": "a saddle", "energy_eV": -0.42, "lengths_Å": {"H73–N110": 1.46, "Hf81–Ge49": 4.39, "Ge49–H73": 1.74, "Hf81–N110": 2.13}, "angles_deg": {"Ge49–H73–N110": 165, "Hf81–N110–H73": 102, "H73–Ge49–Hf81": 20, "N110–Hf81–Ge49": 43}, "imaginary_wavenumber_per_cm": 738, "bonded_neighbours_Å": {"Ge49": "H73 1.74, Ge42 2.46, Ge41 2.46, Ge52 2.51", "H73": "Ge49 1.74", "Hf81": "N101 2.01, N92 2.01, N83 2.02, N110 2.13", "N110": "C111 1.46, C109 1.46, Hf81 2.13"}, "loewdin_charges_e": {"Ge49": -0.11, "H73": 0.1, "Hf81": 1.31, "N110": -0.4, "mean of all atoms": 0.03}, "gap_eV": {"r²SCAN+rVV10": 1.37, "HSE06-D3(BJ)": 1.77}, "dipole_e_Å": 0.84}, {"state": "intermediate 1", "is": "a minimum", "energy_eV": -0.64, "lengths_Å": {"H73–N110": 1.08, "Hf81–Ge49": 4.36, "Ge49–H73": 2.17, "Hf81–N110": 2.22}, "bonded_neighbours_Å": {"Ge49": "Ge42 2.48, Ge41 2.49, Ge52 2.53", "H73": "N110 1.08", "Hf81": "N101 2.00, N92 2.00, N83 2.01, N110 2.22", "N110": "H73 1.08, C109 1.48, C111 1.48, Hf81 2.22"}, "loewdin_charges_e": {"Ge49": -0.29, "H73": 0.25, "Hf81": 1.3, "N110": -0.36, "mean of all atoms": 0.03}, "gap_eV": {"r²SCAN+rVV10": 1.35, "HSE06-D3(BJ)": 1.74}, "dipole_e_Å": 1.41}, {"state": "the path's end", "is": "a minimum", "energy_eV": -0.89, "lengths_Å": {"H73–N110": 1.02, "Hf81–Ge49": 3.09, "Ge49–H73": 2.69, "Hf81–N110": 2.38}, "bonded_neighbours_Å": {"Ge49": "Ge41 2.52, Ge42 2.52, Ge52 2.53, Hf81 3.09", "H73": "N110 1.02", "Hf81": "N101 2.01, N92 2.02, N83 2.04, N110 2.38, C102 2.87, Ge49 3.09", "N110": "H73 1.02, C111 1.48, C109 1.48, Hf81 2.38"}, "loewdin_charges_e": {"Ge49": -0.31, "H73": 0.31, "Hf81": 1.26, "N110": -0.35, "mean of all atoms": 0.03}, "gap_eV": {"r²SCAN+rVV10": 1.35, "HSE06-D3(BJ)": 1.74}, "dipole_e_Å": 0.77}, {"state": "the surface after the step", "is": "a minimum", "lengths_Å": {"Hf81–Ge49": 2.78}, "bonded_neighbours_Å": {"Ge49": "Ge41 2.47, Ge42 2.48, Ge52 2.52, Hf81 2.78", "Hf81": "N83 2.00, N101 2.00, N92 2.00, Ge49 2.78, C84 2.82, C93 2.86"}, "loewdin_charges_e": {"Ge49": -0.29, "Hf81": 1.18, "mean of all atoms": 0.03}, "gap_eV": {"r²SCAN+rVV10": 1.35, "HSE06-D3(BJ)": 1.75}, "band_edges_from_the_vacuum_eV": {"r²SCAN+rVV10": {"highest_filled": -4.06, "lowest_empty": -2.71}, "HSE06-D3(BJ)": {"highest_filled": -4.26, "lowest_empty": -2.52}}, "dipole_e_Å": 0.6}, {"state": "the leaving gas", "is": "a molecule of C₂H₇N", "lengths_Å": {"H73–N110": 1.01}, "bonded_neighbours_Å": {"H73": "N110 1.01", "N110": "H73 1.01, C111 1.45, C109 1.45"}, "loewdin_charges_e": {"H73": 0.31, "N110": -0.41, "mean of all atoms": 0.04}, "homo_lumo_gap_eV": {"r²SCAN+rVV10": 5.14, "HSE06-D3(BJ)": 5.58}}], "vibrations_at_its_top": {"method": "r²SCAN+rVV10, harmonic, with imaginary wavenumbers written as negative", "moving_atoms": "C8H25HfN4", "zero_point_energy_less_the_reactants_eV": 0.02, "wavenumbers_per_cm": [3084, 3083, 3080, 3080, 3077, 3027, 3019, 3017, 3016, 3007, 2998, 2998, 2990, 2987, 2983, 2977, 2952, 2948, 2946, 2945, 2942, 2936, 2935, 2934, 1515, 1511, 1511, 1495, 1492, 1491, 1490, 1479, 1478, 1476, 1474, 1471, 1464, 1462, 1458, 1457, 1456, 1453, 1451, 1446, 1434, 1433, 1429, 1421, 1285, 1283, 1282, 1254, 1184, 1178, 1177, 1175, 1166, 1152, 1150, 1149, 1119, 1099, 1097, 1095, 1081, 1079, 1077, 1071, 1066, 1042, 975, 959, 954, 930, 609, 540, 538, 532, 435, 318, 308, 303, 287, 284, 280, 272, 263, 261, 252, 239, 230, 214, 204, 202, 183, 164, 152, 135, 123, 120, 104, 101, 85, 78, 69, 64, 58, 48, 37, 34, 26, 15, 10, -739]}, "positions_Å": {"the saddle": "Ge41 4.38 4.19 14.02; Ge42 7.12 6.93 14.01; Ge49 6.15 5.16 15.42; Ge52 7.92 3.39 15.25; H73 5.68 5.67 17.02; Hf81 6.07 5.44 19.80; C82 6.37 7.11 22.49; N83 5.58 6.44 21.48; C84 4.15 6.55 21.72; H85 6.13 8.19 22.54; H86 6.18 6.69 23.49; H87 7.43 7.00 22.28; H88 3.58 6.03 20.94; H89 3.82 7.60 21.73; H90 3.86 6.10 22.68; C91 9.05 4.48 19.24; N92 8.07 5.51 19.52; C93 8.67 6.83 19.57; H94 9.82 4.45 20.02; H95 8.57 3.50 19.21; H96 9.55 4.64 18.28; H97 7.91 7.60 19.78; H98 9.14 7.10 18.62; H99 9.43 6.90 20.36; C100 4.52 2.86 20.83; N101 5.36 3.57 19.89; C102 5.72 2.77 18.74; H103 4.27 3.49 21.68; H104 5.02 1.96 21.21; H105 3.58 2.53 20.36; H106 6.33 3.34 18.03; H107 6.31 1.88 19.02; H108 4.84 2.42 18.19; C109 3.66 6.04 17.89; N110 5.07 6.35 18.15; C111 5.38 7.73 17.78; H112 3.44 5.02 18.19; H113 2.99 6.73 18.41; H114 3.45 6.12 16.81; H115 6.44 7.94 17.94; H116 5.18 7.89 16.71; H117 4.78 8.45 18.34", "the surface after the step": "Ge41 4.37 4.20 14.04; Ge42 7.12 6.93 14.02; Ge49 6.14 5.17 15.46; Ge52 7.91 3.38 15.26; Hf81 5.93 5.96 18.11; C82 7.36 8.65 19.15; N83 6.47 7.87 18.33; C84 5.68 8.68 17.41; H85 8.06 9.24 18.55; H86 6.80 9.35 19.78; H87 7.94 7.99 19.80; H88 4.99 8.05 16.82; H89 6.32 9.20 16.68; H90 5.07 9.43 17.93; C91 7.01 3.77 20.20; N92 7.15 4.80 19.20; C93 8.54 5.09 18.88; H94 7.51 4.05 21.14; H95 5.95 3.59 20.42; H96 7.45 2.82 19.86; H97 8.62 5.86 18.10; H98 9.07 4.20 18.50; H99 9.08 5.46 19.76; C100 3.05 6.77 19.17; N101 4.03 5.80 18.74; C102 3.56 4.44 18.85; H103 3.44 7.78 19.06; H104 2.78 6.62 20.22; H105 2.13 6.69 18.58; H106 4.32 3.72 18.50; H107 3.32 4.18 19.89; H108 2.66 4.27 18.24"}}, {"sort": "a swap of its NMe₂ for the hydrogen of the face's Ge–H", "equation": "Ge–H* + Hf(NMe₂)₄ → Ge–NMe₂* + HfH(NMe₂)₃", "reacting_bonds": {"where_the_path's_search_began": "at a GeH bonded to three Ge", "bonds_to_form": ["Ge50–N83", "Hf81–H74"], "bonds_to_break": ["Ge50–H74"], "bonds_free_to_break_or_stay": ["Hf81–N83"]}, "outcome": "Two saddles were found on the path.", "doubts": ["Some of these results are doubtful; see the notes after them."], "values": [{"quantity": "barrier, from the bound molecule to the highest saddle", "eV": {"r²SCAN+rVV10": 1.04, "HSE06-D3(BJ)": 1.02, "optB88-vdW": 1.0, "rev-vdW-DF2": 1.02, "ωB97M-V": 0.96}, "agreement": "The slab's 5 methods with dispersion span 0.08 eV, or 8% of r²SCAN+rVV10's value."}, {"quantity": "energy of the highest saddle, from the reactants apart", "eV": {"r²SCAN+rVV10": 0.35, "HSE06-D3(BJ)": 0.17, "optB88-vdW": 0.15, "rev-vdW-DF2": 0.42, "ωB97M-V": 0.16}, "agreement": "The slab's 5 methods with dispersion agree on the sign, and span 0.27 eV, or 77% of r²SCAN+rVV10's value."}, {"quantity": "reaction energy with all the products on the surface, from the reactants apart"}, {"quantity": "reaction energy with the by-product in the gas, from the reactants apart", "eV": {"r²SCAN+rVV10": 0.81, "HSE06-D3(BJ)": 0.77, "optB88-vdW": 0.75, "rev-vdW-DF2": 0.79, "ωB97M-V": 0.75}, "agreement": "The slab's 5 methods with dispersion agree on the sign, and span 0.06 eV, or 7% of r²SCAN+rVV10's value."}, {"quantity": "desorption energy of the by-product, which includes the surface's relaxation afterwards, with no barrier searched for"}], "states": [{"state": "saddle 2", "is": "a saddle", "energy_eV": 0.35, "lengths_Å": {"Ge50–N83": 1.9, "Hf81–H74": 1.92, "Ge50–H74": 2.8, "Hf81–N83": 3.2}, "angles_deg": {"H74–Ge50–N83": 69, "Hf81–N83–Ge50": 108, "Ge50–H74–Hf81": 124, "N83–Hf81–H74": 59}, "imaginary_wavenumber_per_cm": 25, "bonded_neighbours_Å": {"Ge50": "N83 1.90, Ge47 2.45, Ge53 2.49, Ge42 2.49", "H74": "Hf81 1.92", "Hf81": "H74 1.92, N101 2.00, N110 2.02, N92 2.05", "N83": "C84 1.46, C82 1.46, Ge50 1.90"}, "loewdin_charges_e": {"Ge50": 0.38, "H74": -0.37, "Hf81": 1.25, "N83": -0.39, "mean of all atoms": 0.03}, "gap_eV": {"r²SCAN+rVV10": 1.42, "HSE06-D3(BJ)": 1.82}, "dipole_e_Å": 0.42}, {"state": "the path's end", "is": "a minimum", "energy_eV": 0.1, "lengths_Å": {"Ge50–N83": 1.86, "Hf81–H74": 1.88, "Ge50–H74": 3.23, "Hf81–N83": 4.59}, "bonded_neighbours_Å": {"Ge50": "N83 1.86, Ge47 2.45, Ge42 2.48, Ge53 2.50", "H74": "Hf81 1.88", "Hf81": "H74 1.88, N92 2.01, N101 2.02, N110 2.03, C102 2.85", "N83": "C84 1.45, C82 1.45, Ge50 1.86"}, "loewdin_charges_e": {"Ge50": 0.4, "H74": -0.34, "Hf81": 1.19, "N83": -0.39, "mean of all atoms": 0.03}, "gap_eV": {"r²SCAN+rVV10": 1.39, "HSE06-D3(BJ)": 1.79}, "dipole_e_Å": 0.35}, {"state": "the surface after the step", "is": "a minimum", "lengths_Å": {"Ge50–N83": 1.86}, "bonded_neighbours_Å": {"Ge50": "N83 1.86, Ge47 2.45, Ge42 2.48, Ge53 2.49", "N83": "C84 1.45, C82 1.45, Ge50 1.86"}, "loewdin_charges_e": {"Ge50": 0.39, "N83": -0.39, "mean of all atoms": 0.03}, "gap_eV": {"r²SCAN+rVV10": 1.37, "HSE06-D3(BJ)": 1.77}, "band_edges_from_the_vacuum_eV": {"r²SCAN+rVV10": {"highest_filled": -4.73, "lowest_empty": -3.37}, "HSE06-D3(BJ)": {"highest_filled": -4.94, "lowest_empty": -3.17}}, "dipole_e_Å": 0.11}], "notes_on_the_results": {"doubts": ["Another proposed path, which might be lower, came to nothing in DFT. The path has a hump, at which no saddle was found."]}}], "other_sorts_that_were_searched": [{"sort": "scission of its Hf–NMe₂ bond", "equation": "Hf(NMe₂)₄ → Hf(NMe₂)₃* + NMe₂*", "outcome": "The potential ranked it behind those above, so DFT didn't follow it."}], "rates": {"about": "Rates are by transition-state theory, from each named method's energies on r²SCAN+rVV10's structures, with a value for each temperature. The spread is the range of the methods' logarithms. rev-vdW-DF2 and optB88-vdW are close kin, so their agreement shows little. Gases are ideal, with their translation, rigid rotation, symmetry number and spin. Calculated vibrations are r²SCAN+rVV10's harmonic ones, of the whole molecule and of the surface's light atoms that it engages. A small imaginary one counts as real, and any under 50 cm⁻¹ is raised to that. Estimated vibrations come from a rule of ours, which turns a gas's rigid motions into soft vibrations and is fitted to calculated ones, so their prefactors are only typical ones. On 919 calculated states, most of them outside that fit, it misses the free energy's thermal part by 12% on average (about 13-fold in a rate at 280 °C), and by far more with bulky ligands, so it's shifted to match a like calculated state where there is one. Every site is taken to cover 0.2 nm², to match the calculated one, to ignore its neighbours and to trap each molecule that strikes it while it's empty. Desorption follows from that by detailed balance. “At once” marks a constant over kT/h, about 10¹³ s⁻¹, where this theory fails and no spread is given. A reaction's rate is how fast an unreacted site is converted for good, if that were its only reaction. A product can fall back until its by-product leaves, or until a further step uses it up, which is assumed to take a second. Only the time that a site spends unreacted is counted, so a rate can exceed that step's. The rate includes the wait for a molecule, so it can't exceed the collisions, and methods that all reach that limit may still differ on the barrier. Tunnelling, other conformers and a weakly bound molecule's free gliding are left out, so the spread isn't the whole error. These are single steps on an ideal face, and not rates of growth.", "celsius": [150, 250, 350, 450], "gas_pressure_Pa": 10, "log10_collisions_with_a_site_per_second": [4.1, 4.1, 4.0, 4.0], "the_whole_molecule": {"vibrations": "calculated", "entropy_of_adsorption_J_per_mol_K_at_250_C_and_1_bar": -213, "desorption": {"log10_rate_constant_per_second": {"r²SCAN+rVV10": [11.8, "at once", "at once", "at once"], "rev-vdW-DF2": ["at once", "at once", "at once", "at once"], "optB88-vdW": [10.0, 11.8, 12.9, "at once"], "HSE06-D3(BJ)": [10.1, 11.8, 12.9, "at once"], "ωB97M-V": [10.5, 12.2, "at once", "at once"]}}, "log10_share_of_sites_taken_if_it_did_not_react": {"r²SCAN+rVV10": [-7.7, -9.1, -10.1, -10.8], "rev-vdW-DF2": [-8.9, -10.1, -10.9, -11.4], "optB88-vdW": [-5.9, -7.7, -8.9, -9.7], "HSE06-D3(BJ)": [-5.9, -7.7, -8.9, -9.7], "ωB97M-V": [-6.4, -8.1, -9.2, -10.0], "spread": [3.0, 2.4, 2.0, 1.7]}}, "reactions": [{"equation": "Ge–H* + Hf(NMe₂)₄ → Ge–Hf(NMe₂)₃* + HNMe₂", "vibrations": "calculated", "over_its_transition_state_from_the_bound_molecule": {"log10_prefactor_per_second_at_250_C": 12.6, "arrhenius_activation_energy_eV_at_250_C": {"r²SCAN+rVV10": 0.28, "rev-vdW-DF2": 0.21, "optB88-vdW": 0.25, "HSE06-D3(BJ)": 0.32, "ωB97M-V": 0.54}, "log10_rate_constant_per_second": {"r²SCAN+rVV10": [9.3, 9.9, 10.3, 10.7], "rev-vdW-DF2": [10.1, 10.6, 10.9, 11.1], "optB88-vdW": [9.6, 10.2, 10.6, 10.9], "HSE06-D3(BJ)": [8.8, 9.5, 10.0, 10.4], "ωB97M-V": [6.2, 7.4, 8.3, 8.9], "spread": [3.9, 3.2, 2.6, 2.2]}}, "log10_reverse_rate_constant_per_second": {"r²SCAN+rVV10": [10.4, 11.0, 11.5, 11.8], "rev-vdW-DF2": [11.2, 11.7, 12.0, 12.3], "optB88-vdW": [10.7, 11.3, 11.7, 12.0], "HSE06-D3(BJ)": [9.4, 10.2, 10.8, 11.2], "ωB97M-V": [7.7, 8.8, 9.6, 10.2], "spread": [3.5, 2.9, 2.4, 2.1]}, "desorption_of_its_by_product": "at once", "log10_chance_that_a_colliding_molecule_reacts_before_it_leaves": {"r²SCAN+rVV10": [-2.6, -3.3, -3.8, -4.1], "rev-vdW-DF2": [-2.9, -3.6, -4.0, -4.3], "optB88-vdW": [-0.6, -1.6, -2.3, -2.9], "HSE06-D3(BJ)": [-1.3, -2.3, -2.9, -3.4], "ωB97M-V": [-4.3, -4.7, -5.0, -5.1], "spread": [3.7, 3.1, 2.7, 2.2]}, "log10_rate_per_site_per_second_if_it_were_the_only_reaction": {"r²SCAN+rVV10": [1.6, 0.8, 0.3, -0.1], "rev-vdW-DF2": [1.2, 0.5, 0.0, -0.3], "optB88-vdW": [3.6, 2.5, 1.7, 1.2], "HSE06-D3(BJ)": [2.8, 1.8, 1.1, 0.6], "ωB97M-V": [-0.2, -0.6, -0.9, -1.1], "spread": [3.8, 3.1, 2.6, 2.3]}}, {"equation": "Ge–H* + Hf(NMe₂)₄ → Ge–NMe₂* + HfH(NMe₂)₃", "vibrations": "calculated and estimated", "over_its_transition_state_from_the_bound_molecule": {"log10_prefactor_per_second_at_250_C": 12.6, "log10_rate_constant_per_second": {"r²SCAN+rVV10": [0.2, 2.5, 4.2, 5.3], "rev-vdW-DF2": [0.5, 2.8, 4.4, 5.5], "optB88-vdW": [0.7, 3.0, 4.5, 5.7], "HSE06-D3(BJ)": [0.5, 2.8, 4.4, 5.5], "ωB97M-V": [1.1, 3.3, 4.8, 5.9], "spread": [0.9, 0.8, 0.6, 0.6]}}, "log10_rate_per_site_per_second_if_it_were_the_only_reaction": {"r²SCAN+rVV10": [-7.6, -6.6, -5.9, -5.4], "rev-vdW-DF2": [-8.4, -7.3, -6.5, -5.9], "optB88-vdW": [-6.2, -5.0, -4.4, -4.1], "HSE06-D3(BJ)": [-6.4, -5.2, -4.6, -4.2], "ωB97M-V": [-6.2, -5.0, -4.5, -4.1], "spread": [2.2, 2.3, 2.1, 1.8]}}]}, "run_times": ["placing of the adsorbate's starts, by geometry alone: 5 s on 4 vCPUs (Intel Xeon).", "relaxations with a learned potential, and not DFT, 2 runs (117 atoms): 1 to 45 s each on one shared H100.", "anneals by molecular dynamics, and relaxations with a learned potential, and not DFT, 3 runs (88 to 117 atoms): 48 to 77 s each on one shared H100.", "search for poses with the learned potential PET-MAD-S 1.6.0 and D3 (117 atoms): 1,959 s on 16 vCPUs (AMD EPYC).", "r²SCAN+rVV10 relaxation, with the learned potential PET-MAD choosing the steps, 12 runs (80 to 117 atoms): 70 to 1,686 s each on 16 vCPUs (AMD EPYC, Intel Xeon).", "r²SCAN+rVV10 single point, with a search for lower electronic states, 17 runs (80 to 117 atoms): 109 to 724 s each on 16 vCPUs (AMD EPYC, Intel Xeon).", "r²SCAN+rVV10 relaxation of a molecule in the DFT code, with the learned potential PET-MAD choosing the steps, 2 runs (29 to 37 atoms): 52 to 169 s each on 16 vCPUs (AMD EPYC).", "r²SCAN+rVV10 single point of a molecule in the DFT code, with a search for lower electronic states, 2 runs (29 to 37 atoms): 47 to 142 s each on 16 vCPUs (AMD EPYC, Intel Xeon).", "search for the step's paths with the learned potential PET-MAD and D3(BJ), 3 runs (117 atoms): 3,512 to 6,605 s each on 16 vCPUs (AMD EPYC, Intel Xeon).", "first guesses at the step's saddles with the learned potential PET-MAD and D3(BJ), 3 runs (117 atoms): 424 to 833 s each on 16 vCPUs (AMD EPYC, Intel Xeon).", "searches for saddles and their ends with a learned potential, and not DFT, 8 runs (117 atoms): 8 to 431 s each on one shared H100.", "turning groups about their bonds, with no energies, 2 runs: 2 s each on 4 vCPUs (Intel Xeon).", "checks of the proposed structures with the learned potential PET-MAD and D3(BJ), 2 runs (117 atoms): 137 to 200 s each on 8 vCPUs (Intel Xeon).", "r²SCAN+rVV10 search for saddles and their ends in the DFT code, with the learned potential PET-MAD choosing the steps, 2 runs (117 atoms): 4,280 to 6,556 s each on 32 vCPUs (AMD EPYC).", "r²SCAN+rVV10 relaxation of a molecule in the DFT code, with the learned potential PET-MAD choosing the steps (10 atoms): 39 s on 8 vCPUs (Intel Xeon).", "r²SCAN+rVV10 single point of a molecule in the DFT code, with a search for lower electronic states (10 atoms): 59 s on 8 vCPUs (Intel Xeon).", "rev-vdW-DF2 single point of a molecule in the DFT code, with a search for lower electronic states, 2 runs (29 to 37 atoms): 23 to 55 s each on 16 vCPUs (AMD EPYC, Intel Xeon).", "optB88-vdW single point of a molecule in the DFT code, with a search for lower electronic states, 2 runs (29 to 37 atoms): 24 to 38 s each on 16 vCPUs (AMD EPYC, Intel Xeon).", "HSE06-D3(BJ) single point of a molecule in the DFT code, with a search for lower electronic states (37 atoms): 11 s on one H200.", "ωB97M-V single point of a molecule in the DFT code, with a search for lower electronic states (37 atoms): 20 s on one H200.", "rev-vdW-DF2 single point of a molecule in the DFT code, with a search for lower electronic states (10 atoms): 95 s on 8 vCPUs (Intel Xeon).", "optB88-vdW single point of a molecule in the DFT code, with a search for lower electronic states (10 atoms): 117 s on 8 vCPUs (Intel Xeon).", "HSE06-D3(BJ) single point of a molecule in the DFT code, with a search for lower electronic states (10 atoms): 138 s on 8 vCPUs (Intel Xeon).", "ωB97M-V single point of a molecule in the DFT code, with a search for lower electronic states (10 atoms): 247 s on 8 vCPUs (Intel Xeon).", "rev-vdW-DF2 single point, with a search for lower electronic states, 2 runs (80 to 117 atoms): 121 to 394 s each on 16 vCPUs (AMD EPYC, Intel Xeon).", "optB88-vdW single point, with a search for lower electronic states, 2 runs (80 to 117 atoms): 128 to 183 s each on 16 vCPUs (Intel Xeon).", "HSE06-D3(BJ) single point, with a search for lower electronic states, 2 runs (80 to 117 atoms): 504 to 2,335 s each on 16 vCPUs (AMD EPYC, Intel Xeon).", "ωB97M-V single point, with a search for lower electronic states (80 atoms): 4,054 s on 16 vCPUs (Intel Xeon).", "rev-vdW-DF2 single points on 5 structures in the DFT code, with a search for lower electronic states, 2 runs (117 atoms): 1,098 to 1,298 s each on 16 vCPUs (Intel Xeon).", "optB88-vdW single points on 5 structures in the DFT code, with a search for lower electronic states, 2 runs (117 atoms): 1,116 to 1,251 s each on 16 vCPUs (Intel Xeon).", "HSE06-D3(BJ) single points on 5 structures in the DFT code, with a search for lower electronic states, 2 runs (117 atoms): 4,404 to 4,957 s each on 16 vCPUs (AMD EPYC, Intel Xeon).", "a run of the DFT code that needed more memory, 3 runs (88 to 117 atoms): 1,394 to 2,233 s each on 16 vCPUs (AMD EPYC, Intel Xeon).", "ωB97M-V single points on 5 structures in the DFT code, with a search for lower electronic states, 2 runs (117 atoms): 8,778 to 18,403 s each on 32 vCPUs (AMD EPYC, Intel Xeon).", "HSE06-D3(BJ) single point of a molecule in the DFT code, with a search for lower electronic states (29 atoms): 178 s on 16 vCPUs (Intel Xeon).", "ωB97M-V single point of a molecule in the DFT code, with a search for lower electronic states (29 atoms): 368 s on 16 vCPUs (Intel Xeon).", "r²SCAN+rVV10 force constants by finite differences in the DFT code, 13 runs (37 to 117 atoms): 479 to 8,162 s each on 16 vCPUs (AMD EPYC, Intel Xeon).", "ωB97M-V single point, with a search for lower electronic states (117 atoms): 1,799 s on 32 vCPUs (AMD EPYC).", "r²SCAN+rVV10 force constants by finite differences in the DFT code (10 atoms): 636 s on 8 vCPUs (Intel Xeon)."]}